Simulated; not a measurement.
{"formula": "V2RhAu", "space_group": "P4/mmm", "property": "magnetic ground state among collinear orders", "method": {"name": "r²SCAN", "program": "dft", "known_error": "On metals of V to Ni other than oxides and halides in our tests, it told rightly whether a magnet has a net moment or is an antiferromagnet in 82 of 96, made strong magnets' net moments 14% too large on average, and gave moments to 13 of 22 that have no magnetic order. Its competing phases and elements may have used any of our builds. Put on one zero, their energies agreed within 0.13 meV per atom in nine of ten, but about one magnetic run in fifty ended in another state."}, "notes": ["The moments are spins alone, and a site's is that within a sphere whose radius is about 0.4 of its atom's shortest bond.", "The values with spin–orbit coupling rest on a further run, with no atom moved and the spins started along c. All the others leave it out.", "Plain r²SCAN's moments in the antiferromagnetic metals that we tested were about right where the measured ones are large, but 1 to 2 μB too high where those are about 2 μB or less. Plain r²SCAN also gives moments, small or large, to many metals that have no magnetic order."], "caution": "Some of these results are doubtful; see the notes after them.", "values": {"magnetic_order": "antiferromagnetic", "kind_of_order_is_decided_in_this_method": true, "net_moment_μB_per_formula_unit": 0.0, "site_moments_μB": {"V": [1.31, -1.31]}, "with_spin_orbit": {"sizes_of_spin_moments_μB": {"V": 1.3}}, "without_it_on_the_same_k_points": {"sizes_of_spin_moments_μB": {"V": 1.32}}, "list_of_orders": [{"order": "the ground state's order (spins opposed in all of the V–V pairs at 2.69 Å and none at 3.92 Å)", "energy_meV_per_magnetic_atom": -55}, {"order": "spins opposed in all of the V–V pairs at 2.69 Å and half at 3.92 Å", "energy_meV_per_magnetic_atom": -42}, {"order": "spins opposed in all of the V–V pairs at 2.69 Å and all at 3.92 Å (0.9 μB on V)", "energy_meV_per_magnetic_atom": -34}, {"order": "spins opposed in half of the V–V pairs at 2.69 Å and all at 3.92 Å", "energy_meV_per_magnetic_atom": -33}, {"order": "parallel spins (0.1 μB on V)", "energy_meV_per_magnetic_atom": 0}]}, "structure": {"cell": {"a": 3.851, "c": 3.897}, "sites": [["V", "2e", 0, 0.5, 0.5], ["Rh", "1a", 0, 0, 0], ["Au", "1c", 0.5, 0.5, 0]], "relaxed_in": "r²SCAN", "starting_structure": "a calculated one from the Alexandria database"}, "ground_state": {"method": "r²SCAN", "program": "dft", "energy_above_hull_meV_per_atom": 78}, "notes_on_the_results": {"notes": ["By their coarse meshes of k-points, the list's energies can be several meV off.", "Spins are opposed in all of the V–V pairs at 2.72 Å and in none at 3.85 Å. The spins form alternating (100) layers, 1.9 Å apart.", "This is the lowest state found from nine collinear starts. The list's distances and energies, per V, are from rougher runs with fewer k-points, on the structure relaxed from parallel spins. With the two compared states relaxed and with the full k-points, this state lies 62 meV per V below the state without moments. The list leaves out further states, from −12.5 up."]}}